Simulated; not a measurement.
{"formula": "Mg2CrWO6", "space_group": "P1", "property": "spontaneous polarisation and its reversal", "method": {"name": "r²SCAN+U (U = 1 eV on Cr and 3 eV on W), with a search for a non-polar structure from which the Berry phase could be followed, at 0 K", "program": "The DFT code, with our own scripts for that search", "known_error": "The error of these figures isn't known, since our tests against measurement counted no such run."}, "notes": ["Of three far references that were found, DFT was given only the one that a learned potential, PET-OMat, chose after relaxing each itself. No value here is the potential's.", "References were sought only in the cell of the crystal's magnetic order. An antipolar order that needs a larger cell wasn't tried, and could lie far lower, even below the crystal.", "The search can miss a real ferroelectric, as in our tests it did NaNO₂, which reverses by turning its groups.", "The values leave out spin–orbit coupling.", "The remaining notes are on the crystal's structure and ground state.", "The gap in r²SCAN+U may be too narrow, but a U on Mo or W can also open a gap in a crystal that is really a metal.", "The magnetic orders were compared without spin–orbit coupling, which is strong on W, and can change which is lowest.", "r²SCAN+U can choose the wrong magnetic order, or give one to a crystal that really has none.", "With a U, an order of the d orbitals can distort a crystal far more than it really does."], "caution": "Some of these results are doubtful; see the notes after them.", "values": {"spontaneous_polarisation_μC_per_cm2": null, "switching_barrier_upper_bound_meV_per_atom": null, "polar_well_depth_upper_bound_meV_per_atom": null, "ideal_switching_field_upper_bound_MV_per_cm": null}, "structure": {"cell": {"a": 5.072, "b": 5.123, "c": 5.424, "alpha": 62.14, "beta": 62.71, "gamma": 60.4}, "sites": [["Mg", "1a", 0, 0, 0], ["Mg", "1a", 0.4967, 0.5067, 0.5056], ["Cr", "1a", 0.7886, 0.8001, 0.623], ["W", "1a", 0.2874, 0.3006, 0.1241], ["O", "1a", 0.0689, 0.4156, 0.8451], ["O", "1a", 0.1731, 0.9177, 0.3384], ["O", "1a", 0.4036, 0.6849, 0.8377], ["O", "1a", 0.5516, 0.1864, 0.3415], ["O", "1a", 0.6727, 0.0846, 0.8344], ["O", "1a", 0.9048, 0.5843, 0.333]], "relaxed_in": "r²SCAN+U (U = 1 eV on Cr and 3 eV on W)", "starting_structure": "a calculated one from the Materials Project"}, "ground_state": {"method": "r²SCAN+U", "program": "dft", "energy_above_hull_meV_per_atom": 82, "magnetic_order": "antiferromagnetic"}, "notes_on_the_results": {"notes": ["This run failed a check, so its figures are only in these notes, as calculated, and aren't given as values. The non-polar structure that was found is so distant that, without a firm path to it, it says little of the polar well.", "No polarisation or barrier is given. The reference is a non-polar structure halfway to the reversed crystal, but its moments aren't the crystal's. Each atom is taken straight to a nearby place of its kind in the reversed copy, so routes on which a group turns far, and most on which layers slide, aren't tried.", "Relaxed with its symmetry held, the reference has space group C2/m, and came out 225 meV per atom above the crystal.", "With its own axes and origin, it has a = 10.215 Å, b = 5.585 Å, c = 5.429 Å and beta = 115.7°, with Mg at 4i (0.2905, 0, 0.4191), Cr at 2a (0, 0, 0), W at 2b (0, 0.5, 0), O at 4i (0.39, 0, 0.192) and O at 8j (0.1259, 0.252, 0.2525).", "The search found only far references, which take a large shear, or a shift of over 1.2 Å for some atom or 0.56 Å as a root mean square. A real crystal may well not switch by so long a route.", "With a U this crystal's electrons have several states, which weren't searched again in the reference. That could therefore lie lower, so its energy, the well's depth and the field aren't given as values. Where a reference slides back into the crystal, it is relaxed again from a symmetric filling of the orbitals, which can leave it tens of meV per atom too high.", "The remaining notes are on the crystal's structure and ground state.", "The crystal's relaxation began in space group R3 with 10 atoms in the primitive cell, and didn't keep that symmetry.", "Learned potentials relaxed some other structures of this formula and put them higher, and DFT didn't calculate them, so one may still be lower.", "The lowest calculated mixture of competing phases rests on the fitted energy of W, with which that metal's compounds are usually off by 0.1 eV for each of its atoms, and seldom by over 0.3. Alloys and other metal-rich compounds of W are left out in r²SCAN+U, and one of them might lower the mixture."]}, "run_times": {"this_property": ["The learned potential PET-OMat, screening of polarisation-switching paths (20 atoms, 3 paths): 33 s on 4 vCPUs (AMD EPYC).", "r²SCAN+U relaxation, 3 runs (20 atoms, spin-polarised): from 27 s (32 k-points, 6 steps) to 1.7 min (60 k-points, 17 steps) on 16 vCPUs (Intel Xeon), summing to 2.8 min.", "r²SCAN+U single point with band energies, 2 runs (20 atoms, 168 k-points, spin-polarised): 48 s (bands at 144 k-points) and 1.7 min (bands at 81 k-points) on 16 vCPUs (Intel Xeon).", "Together these used 87 vCPU-minutes."]}}